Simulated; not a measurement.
{"formula": "C10H17AuCuN6O", "space_group": "P-1", "property": "Mössbauer parameters", "of": {"nucleus": "197Au"}, "method": {"name": "r²SCAN+rVV10", "program": "dft", "known_error": "Those of linear gold(I) were 11 to 38% too small, and those of square-planar gold(III) up to 1.9 mm/s off, most of all where the measured one is near zero. These runs use the DFT code's usual PAW data, as the ground state did."}, "notes": ["The hyperfine field rests on the calculated magnetic order, leaves out its orbital and dipolar parts, which can be as large, and isn't given as a value. It has hardly been tested at this nucleus, and may be several times off.", "Spin–orbit coupling is left out, which can move the gradients at and beside Au. In our tests it moved some heavy elements' by next to nothing, and Bi's in Bi₂Se₃ by over half.", "The gradients are those of the magnetic state, whose order, uneven filling of the orbitals or slight distortion can give a site a gradient or an asymmetry that the structure's symmetry forbids.", "The line was fitted to shifts from −1.47 to +2.45 mm/s, so one outside that range may be further off.", "The remaining notes are on the crystal's structure and ground state.", "r²SCAN binds monovalent Cu in oxides too weakly against divalent Cu and the metal, by about 0.1 eV for each Cu atom in our test against measurement. So it makes Cu₂O unstable against CuO and Cu, though the real one is stable.", "Without a U, the gap in r²SCAN+rVV10 of a compound with moments on an open d shell can be several times too narrow.", "r²SCAN+rVV10 can choose the wrong magnetic order, or give one to a crystal that really has none."], "values": {"sites": {"Au": {"isomer_shift_mm_per_s": null, "quadrupole_splitting_mm_per_s": 6.93, "Vzz_1e21_V_per_m2": 65.3, "asymmetry": 0.02, "Vzz_axis": "at 90° to its shortest bond (to C)", "contact_hyperfine_field_T": null}}}, "structure": {"cell": {"a": 8.229, "b": 9.976, "c": 10.027, "alpha": 66.08, "beta": 77.47, "gamma": 80.81}, "sites": [["Cu", "2i", 0.0142, 0.3379, 0.0695], ["Au", "2i", 0.2794, 0.4268, 0.5315], ["C", "2i", 0.0398, 0.9617, 0.788], ["C", "2i", 0.1027, 0.0551, 0.2755], ["C", "2i", 0.1332, 0.6138, 0.4922], ["C", "2i", 0.1439, 0.3488, 0.733], ["C", "2i", 0.2576, 0.82, 0.929], ["C", "2i", 0.2539, 0.8085, 0.6961], ["C", "2i", 0.2864, 0.2384, 0.2413], ["C", "2i", 0.3167, 0.1339, 0.0584], ["C", "2i", 0.4196, 0.2359, 0.583], ["C", "2i", 0.4196, 0.5028, 0.3306], ["O", "2i", 0.1556, 0.5001, 0.992], ["N", "2i", 0.0398, 0.7165, 0.4785], ["N", "2i", 0.067, 0.3037, 0.8509], ["N", "2i", 0.1478, 0.8223, 0.8299], ["N", "2i", 0.1954, 0.1816, 0.1658], ["N", "2i", 0.4986, 0.1242, 0.619], ["N", "2i", 0.5086, 0.5414, 0.2179], ["H", "2i", 0.0076, 0.0161, 0.1118], ["H", "2i", 0.0555, 0.078, 0.3752], ["H", "2i", 0.112, 0.0532, 0.7088], ["H", "2i", 0.1822, 0.8294, 0.0289], ["H", "2i", 0.1779, 0.8076, 0.6205], ["H", "2i", 0.1866, 0.9547, 0.3059], ["H", "2i", 0.1963, 0.2786, 0.3166], ["H", "2i", 0.2521, 0.4912, 0.9204], ["H", "2i", 0.2523, 0.0908, 0.0022], ["H", "2i", 0.3383, 0.911, 0.8716], ["H", "2i", 0.3335, 0.7156, 0.9608], ["H", "2i", 0.3333, 0.9005, 0.6397], ["H", "2i", 0.3327, 0.7059, 0.7284], ["H", "2i", 0.3552, 0.3297, 0.159], ["H", "2i", 0.3716, 0.1507, 0.3037], ["H", "2i", 0.3819, 0.2275, 0.9759], ["H", "2i", 0.4061, 0.0479, 0.1171]], "relaxed_in": "r²SCAN+rVV10", "starting_structure": "a measured one from the Crystallography Open Database"}, "ground_state": {"method": "r²SCAN+rVV10", "program": "dft", "energy_above_hull_meV_per_atom": 291, "magnetic_order": "antiferromagnetic"}, "notes_on_the_results": {"notes": ["The parameters are for atoms at rest. Velocities are for the γ ray of 77.3 keV. The splitting has the sign of eQVzz, for the ground level's tabulated quadrupole moment Q of +547 mb (Stone, IAEA, INDC(NDS)-0833, 2021).", "At Au the isomer shift comes out as +4.06 mm/s.", "At Au the calculation gives a contact hyperfine field of size 0.2 T.", "By Löwdin's projections in the DFT code, Au's d orbitals hold 9.08 electrons, and dxy + dx²−y² − (dxz + dyz)/2 − dz² is −0.59, with z along the axis of Vzz. These counts move charge from anions to cations, so they compare only between sites with like neighbours, and to about 0.03 electron. A positive imbalance makes Vzz more positive, but uneven p orbitals, which aren't counted, often outweigh it.", "The isomer shift is against a source in Pt, from the density at the nucleus by a straight line that is fitted to the measured shifts of 12 sites. It misses those by nearly a fifth of their range, so the shift isn't given as a value.", "The remaining notes are on the crystal's structure and ground state.", "Its volume ends 8% smaller than in the measured structure from which it began. The calculation leaves out thermal and zero-point expansion."]}, "run_times": {"this_property": ["r²SCAN+rVV10 single point with electric field gradients (144 atoms, 32 k-points, spin-polarised): 3.7 min on 16 vCPUs (Intel Xeon).", "r²SCAN+rVV10 single point (144 atoms, 32 k-points, spin-polarised): 10 min on 16 vCPUs (Intel Xeon).", "Together these used 3.7 vCPU-hours."]}}